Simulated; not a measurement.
{"material": "amorphous SiO₂/largely crystalline HfO₂ with an oxide layer of 50% C and 50% Y", "family": "dipole layers between amorphous silica and largely crystalline hafnia", "design": {"dopant": "Y", "codopant": "C", "share": 50}, "added_cations_1e14_per_cm2": {"C": 3.63, "Y": 3.63}, "method": "Learned potentials made this structure. NEP89 quenched the two films, and PET-MAD relaxed them, and then, with every mass set to 25 u, melted the middle of the stack at 5000 K, held it at 3200 K for 4.5 ps, cooled it to 1400 K in 9 ps and then to 100 K, and relaxed it. r²SCAN at 500 eV (PAW, Γ point, dipole correction) then relaxed it for up to 12 steps, towards 0.12 eV/Å. Atoms tagged 0 stayed where the potentials put them, and those tagged 2 moved as one body. The undoped stacks' and crystalline oxides' values were calculated beforehand in the DFT code, with the same PAW files. A threshold shift is the vacuum step of a blank, which is the same stack with a layer of HfO₂, less this stack's. In trials with C alone, no chain of bonds joined the silica to the hafnia in 12 of 16 cells. The shift of such a cell is that of two separate faces with the oxide between them, and not of a bonded gate stack. About half of the carbon was free CO₂.", "check_against_measurements": "This method missed its check: for six elements, differences between mean shifts were 0.32 V off, where 0.25 was allowed and predicting no change gives 0.44. That supports a large change's direction, and not its size. The other quantities are unchecked. No measured shift was compared for C. Measured with Y alone, in other stacks: −0.14 V for 0.1 nm of its oxide, and −0.22 V for 0.7 nm (Zheng et al., IEEE Transactions on Electron Devices, 2022).", "limits": "There is no silicon channel, gate metal or fixed charge, and the layer was put at the interface by hand. The potentials have no explicit long-range electrostatics. PET-MAD's energies favour large dipoles more than r²SCAN's do, so it probably exaggerates differences between layers. The slab's free faces can set its gap. The melt's height is fixed by an assumed volume for each oxide, which the added thickness mostly repeats.", "note": "This is one small glass. Its step scatters from glass to glass by 0.6 to 1.2 V, depending on the layer, so only the mean of many is a prediction. A state's shares are as the DFT code divides it among the atoms, and another division would give other shares.", "zero_of_the_shifts": "The blank only adds HfO₂ to HfO₂, which should shift nothing, yet its vacuum step lies 0.26 ± 0.05 V from that of the stack with no layer, for an unknown cause. So the zero of these shifts is unsure by about that much, and those from the blank were mostly more negative than the measured ones.", "threshold_shift_of_all_cells_V": {"mean": -0.481, "standard_error": 0.088, "cells": 124, "mean_from_the_stack_with_no_layer": -0.215}, "r2SCAN": {"vacuum_step_hafnia_less_silica_eV": -2.142, "slab_gap_eV": 3.484, "highest_filled_state_shares": {"Si": 0.02, "O": 0.95, "Hf": 0.0, "Y": 0.02, "C": 0.0}, "lowest_empty_state_shares": {"Si": 0.0, "O": 0.41, "Hf": 0.59, "Y": 0.0, "C": 0.0}, "threshold_shift_V": 0.167, "largest_force_left_eV_per_angstrom": 1.703, "dopants": {"C": {"effective_coordination_number": 2.88, "oxygen_bond_angstrom": 1.286, "share_of_its_oxygens_on_Si": 0.17, "share_of_its_oxygens_on_Hf": 0.5}, "Y": {"effective_coordination_number": 4.99, "oxygen_bond_angstrom": 2.228, "share_of_its_oxygens_on_Si": 0.23, "share_of_its_oxygens_on_Hf": 0.64}}, "Si_O_Si_bridges": 44, "oxygens_on_one_Si": 8, "O_O_bonds": 0}, "structure_from_the_learned_potentials": {"cell_angstrom": [10.5, 10.5, 30.0], "elements": "Si Si O O O Si O Si Si O O Si O O Si O O O O O O Si O O Si Si Si Si O O O Si O O O O Si O Si O O O O O Si O O O Si O O Si O Si O O Si O O O Si O Si O O O O O Si O Si O O O O Hf O Hf O Hf O O Hf O Hf Hf O O Hf O O O Hf O Hf O Hf O O O Hf O Hf O Hf Hf O Hf O O O O O O O O O O O O Hf O O O O Hf Hf O O Hf O O O Hf Hf Hf O Hf O O Hf O O O O O Y Y C O O O Y O O O O O C O C O Y C O O", "tags": "0110110001000111101101101011110110011101111111001001001110100000110001002121111122221222211212122111112211122121112121212212121212222122211122111111111111111111111111", "positions_angstrom": [[5.265, 9.789, 6.456], [7.589, 5.764, 9.527], [4.64, 4.302, 13.446], [4.364, 3.748, 6.861], [8.869, 5.623, 10.503], [2.823, 6.588, 11.044], [2.082, 4.79, 7.511], [4.171, 7.804, 8.469], [0.012, 1.104, 7.183], [7.483, 10.364, 13.934], [4.382, 6.175, 8.189], [0.307, 8.926, 6.191], [2.952, 1.602, 7.666], [10.156, 9.616, 12.027], [8.864, 9.099, 11.238], [10.204, 4.346, 12.014], [7.958, 10.323, 10.69], [5.263, 8.869, 7.833], [7.57, 2.331, 10.266], [9.116, 1.52, 12.303], [6.665, 4.502, 8.982], [4.226, 7.375, 13.706], [1.792, 2.935, 9.39], [0.81, 10.486, 6.294], [10.355, 0.565, 12.751], [8.231, 9.89, 6.428], [4.014, 10.489, 14.315], [7.089, 6.864, 12.182], [3.58, 5.169, 11.069], [1.092, 1.332, 12.075], [0.596, 0.721, 8.681], [7.809, 1.247, 11.432], [5.475, 0.754, 14.357], [3.448, 6.298, 5.82], [4.139, 8.991, 5.53], [7.913, 8.225, 12.196], [2.653, 1.237, 11.787], [8.012, 3.492, 13.812], [2.056, 1.378, 8.999], [3.084, 7.238, 12.542], [9.376, 8.244, 9.982], [4.253, 8.886, 14.319], [6.626, 6.543, 10.633], [3.278, 0.606, 15.632], [10.408, 5.118, 10.56], [3.254, 2.703, 11.895], [1.498, 8.148, 5.4], [10.365, 4.466, 8.988], [9.164, 4.516, 13.318], [6.758, 9.815, 5.77], [2.825, 8.132, 7.611], [6.269, 3.178, 9.81], [8.307, 6.558, 8.281], [2.994, 7.885, 6.003], [3.581, 7.679, 10.023], [2.814, 0.67, 10.244], [4.233, 3.97, 11.955], [8.932, 0.849, 6.82], [1.935, 8.492, 16.886], [9.318, 9.075, 5.502], [3.603, 5.219, 7.081], [0.397, 2.699, 7.072], [4.455, 2.186, 7.467], [5.073, 0.924, 6.63], [5.597, 3.604, 11.179], [1.226, 6.157, 10.699], [5.297, 2.321, 8.866], [10.45, 8.149, 7.61], [1.056, 3.74, 8.181], [5.739, 6.969, 13.127], [9.045, 8.014, 8.439], [8.076, 9.159, 7.861], [2.085, 5.709, 24.54], [10.396, 7.835, 16.362], [9.081, 5.709, 24.536], [9.134, 8.512, 19.284], [1.963, 0.751, 18.767], [3.926, 5.814, 20.45], [0.826, 1.876, 16.654], [7.461, 0.568, 20.473], [9.074, 2.899, 24.596], [2.08, 0.458, 24.546], [0.332, 1.75, 24.174], [0.336, 0.497, 22.59], [8.79, 3.39, 19.235], [9.087, 9.588, 23.076], [9.086, 0.46, 24.548], [0.331, 3.223, 22.788], [3.833, 6.998, 24.172], [0.04, 9.815, 18.682], [10.395, 4.55, 18.722], [5.582, 8.148, 24.599], [7.188, 5.84, 20.543], [5.578, 0.458, 24.532], [2.084, 8.894, 18.937], [7.34, 0.491, 22.59], [2.084, 4.336, 23.069], [9.014, 4.49, 20.952], [2.057, 1.889, 20.954], [4.247, 4.925, 18.68], [5.676, 3.445, 18.329], [5.562, 10.295, 20.818], [9.078, 4.334, 23.07], [7.319, 5.745, 22.59], [0.226, 5.739, 20.368], [3.621, 0.81, 20.277], [6.714, 2.139, 16.91], [5.576, 4.338, 23.073], [2.085, 2.901, 24.597], [3.35, 7.391, 19.359], [2.083, 8.151, 24.598], [2.585, 3.811, 16.688], [2.072, 9.714, 20.868], [9.368, 1.732, 20.171], [7.337, 8.469, 22.787], [10.122, 4.78, 14.588], [5.578, 5.706, 24.551], [9.157, 9.759, 20.946], [3.821, 0.489, 22.585], [5.69, 7.111, 20.565], [5.584, 9.58, 23.069], [5.575, 2.899, 24.597], [2.067, 5.041, 20.844], [3.834, 8.465, 22.779], [3.891, 9.876, 18.771], [3.828, 1.749, 24.166], [2.719, 1.792, 17.144], [3.83, 3.213, 22.772], [5.561, 4.533, 20.963], [7.332, 6.998, 24.174], [0.336, 8.469, 22.777], [0.337, 5.746, 22.585], [7.325, 3.219, 22.778], [0.574, 0.715, 20.43], [0.336, 7.002, 24.168], [2.084, 9.587, 23.071], [3.837, 5.742, 22.588], [3.745, 5.482, 16.733], [4.203, 2.122, 18.75], [7.49, 9.741, 19.0], [7.328, 1.752, 24.168], [9.088, 8.148, 24.6], [0.577, 7.435, 19.387], [8.886, 6.976, 20.547], [4.004, 6.421, 15.001], [7.997, 5.785, 13.026], [5.536, 8.599, 19.032], [0.332, 4.101, 16.433], [6.837, 6.826, 17.154], [0.074, 0.322, 14.3], [6.959, 2.261, 19.554], [5.281, 4.233, 16.466], [10.431, 10.378, 16.276], [8.786, 2.908, 17.195], [7.254, 4.716, 18.854], [8.442, 0.788, 16.571], [7.31, 6.236, 16.178], [6.462, 1.19, 12.425], [1.081, 7.511, 16.611], [7.58, 7.355, 18.122], [7.954, 1.899, 16.859], [3.323, 0.265, 12.884], [6.391, 4.735, 14.522], [6.55, 0.537, 13.593], [1.534, 6.299, 16.658], [5.546, 7.003, 17.336]]}, "structure_after_r2SCAN": {"cell_angstrom": [10.5, 10.5, 30.0], "elements": "Si Si O O O Si O Si Si O O Si O O Si O O O O O O Si O O Si Si Si Si O O O Si O O O O Si O Si O O O O O Si O O O Si O O Si O Si O O Si O O O Si O Si O O O O O Si O Si O O O O Hf O Hf O Hf O O Hf O Hf Hf O O Hf O O O Hf O Hf O Hf O O O Hf O Hf O Hf Hf O Hf O O O O O O O O O O O O Hf O O O O Hf Hf O O Hf O O O Hf Hf Hf O Hf O O Hf O O O O O Y Y C O O O Y O O O O O C O C O Y C O O", "tags": "0110110001000111101101101011110110011101111111001001001110100000110001002121111122221222211212122111112211122121112121212212121212222122211122111111111111111111111111", "positions_angstrom": [[5.265, 9.789, 6.456], [7.573, 5.778, 9.514], [4.674, 4.312, 13.433], [4.364, 3.748, 6.861], [8.853, 5.64, 10.492], [2.795, 6.65, 11.015], [2.082, 4.79, 7.511], [4.171, 7.804, 8.469], [0.012, 1.104, 7.183], [7.513, 10.278, 13.831], [4.382, 6.175, 8.189], [0.307, 8.926, 6.191], [2.952, 1.602, 7.666], [10.166, 9.601, 11.96], [8.847, 9.035, 11.254], [10.202, 4.342, 11.941], [7.865, 10.228, 10.746], [5.263, 8.869, 7.833], [7.557, 2.283, 10.212], [9.162, 1.506, 12.173], [6.665, 4.502, 8.982], [4.128, 7.5, 13.628], [1.786, 2.933, 9.389], [0.81, 10.486, 6.294], [10.407, 0.566, 12.611], [8.231, 9.89, 6.428], [4.05, 10.598, 14.233], [6.986, 6.85, 12.157], [3.617, 5.269, 11.1], [1.143, 1.32, 11.935], [0.596, 0.721, 8.681], [7.819, 1.211, 11.375], [5.565, 0.746, 14.362], [3.448, 6.298, 5.82], [4.139, 8.991, 5.53], [8.004, 8.086, 12.238], [2.713, 1.309, 11.703], [8.309, 3.454, 13.899], [2.056, 1.378, 8.999], [2.976, 7.379, 12.479], [9.372, 8.229, 9.978], [4.193, 8.994, 14.297], [6.595, 6.585, 10.58], [3.294, 0.829, 15.47], [10.401, 5.147, 10.519], [3.215, 2.809, 11.843], [1.498, 8.148, 5.4], [10.365, 4.466, 8.988], [9.182, 4.624, 13.228], [6.758, 9.815, 5.77], [2.825, 8.132, 7.611], [6.272, 3.176, 9.796], [8.307, 6.558, 8.281], [2.994, 7.885, 6.003], [3.581, 7.721, 10.006], [2.904, 0.699, 10.193], [4.251, 4.033, 11.935], [8.932, 0.849, 6.82], [1.572, 8.789, 16.505], [9.318, 9.075, 5.502], [3.603, 5.219, 7.081], [0.397, 2.699, 7.072], [4.455, 2.186, 7.467], [5.073, 0.924, 6.63], [5.605, 3.609, 11.166], [1.219, 6.18, 10.65], [5.297, 2.321, 8.866], [10.45, 8.149, 7.61], [1.056, 3.74, 8.181], [5.619, 7.119, 13.022], [9.045, 8.014, 8.439], [8.076, 9.159, 7.861], [2.122, 5.928, 24.161], [9.985, 8.067, 16.646], [9.117, 5.928, 24.158], [9.23, 8.614, 18.82], [2.035, 0.896, 18.363], [3.949, 6.057, 20.067], [0.807, 2.146, 16.362], [7.548, 0.696, 20.067], [9.11, 3.118, 24.217], [2.116, 0.677, 24.167], [0.368, 1.969, 23.795], [0.372, 0.716, 22.212], [8.806, 3.581, 18.944], [9.124, 9.806, 22.698], [9.122, 0.679, 24.169], [0.368, 3.442, 22.409], [3.869, 7.217, 23.794], [0.104, 10.051, 18.444], [10.388, 4.767, 18.419], [5.619, 8.367, 24.221], [7.197, 6.107, 20.152], [5.615, 0.677, 24.154], [2.119, 9.065, 18.531], [7.377, 0.71, 22.211], [2.12, 4.555, 22.69], [9.018, 4.712, 20.609], [2.12, 2.058, 20.54], [4.255, 4.93, 18.512], [5.684, 3.597, 17.988], [5.647, 10.465, 20.422], [9.115, 4.553, 22.692], [7.355, 5.964, 22.211], [0.256, 5.934, 20.04], [3.672, 0.937, 19.911], [6.806, 2.68, 16.28], [5.612, 4.557, 22.694], [2.122, 3.119, 24.218], [3.316, 7.313, 18.46], [2.119, 8.37, 24.22], [2.439, 4.16, 16.574], [2.132, 9.869, 20.484], [9.416, 1.929, 19.866], [7.374, 8.688, 22.409], [10.12, 5.255, 14.354], [5.614, 5.925, 24.172], [9.181, 9.923, 20.575], [3.857, 0.708, 22.206], [5.638, 7.366, 20.099], [5.62, 9.799, 22.69], [5.612, 3.118, 24.218], [2.103, 5.267, 20.5], [3.87, 8.684, 22.401], [3.932, 9.927, 18.49], [3.864, 1.968, 23.787], [2.698, 2.121, 16.858], [3.866, 3.432, 22.393], [5.596, 4.807, 20.636], [7.368, 7.217, 23.796], [0.372, 8.688, 22.399], [0.374, 5.965, 22.206], [7.362, 3.438, 22.399], [0.609, 0.88, 20.077], [0.372, 7.221, 23.789], [2.121, 9.805, 22.692], [3.874, 5.961, 22.21], [3.615, 5.817, 16.69], [4.271, 2.206, 18.381], [7.614, 9.888, 18.552], [7.365, 1.971, 23.79], [9.124, 8.367, 24.221], [0.689, 7.664, 19.183], [8.934, 7.179, 20.178], [3.759, 6.577, 14.897], [7.769, 5.62, 12.927], [5.68, 8.8, 18.493], [0.239, 4.362, 16.137], [6.908, 6.784, 16.9], [0.166, 0.352, 14.153], [7.044, 2.334, 19.043], [5.061, 4.434, 16.273], [10.418, 10.683, 16.131], [8.883, 3.14, 16.91], [7.241, 4.842, 18.578], [8.364, 1.064, 16.245], [7.467, 6.004, 16.092], [6.529, 1.265, 12.448], [0.726, 7.766, 16.514], [7.566, 7.366, 17.923], [8.018, 2.242, 16.438], [3.457, 0.375, 12.774], [6.459, 4.448, 14.524], [6.61, 0.525, 13.557], [1.193, 6.598, 16.455], [5.632, 7.115, 16.907]]}, "run_times": ["melt and quench of 2 cells with the learned potential PET-MAD, 64 runs (166 atoms): 2,106 to 6,745 s each on 4 vCPUs (AMD EPYC, Intel Xeon).", "r²SCAN relaxation, 125 runs (166 atoms): 161 to 999 s each on 16 vCPUs (AMD EPYC, Intel Xeon).", "HSE06 single point, 4 runs (166 atoms): 435 to 1,223 s each on 16 vCPUs (AMD EPYC, Intel Xeon)."]}